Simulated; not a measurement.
{"formula": "NpSn2F8", "space_group": "C2/m", "property": "magnetic ground state among collinear orders", "method": {"name": "r²SCAN+rVV10", "program": "dft", "known_error": "On compounds of Ce, Yb and the actinides in our tests, it told rightly whether a magnet has a net moment or is an antiferromagnet in 29 of 41, and gave moments to 30 of 43 that have no magnetic order."}, "notes": ["The moments are spins alone, and a site's is that within a sphere whose radius is about 0.4 of its atom's shortest bond.", "The values with spin–orbit coupling rest on a further run, with no atom moved and the spins started along c. All the others leave it out. A small change in an actinide's spin doesn't show that the coupling matters little.", "A partly filled 5f shell has several states in r²SCAN, and a calculation can end in one that is up to 0.1 eV per atom above the lowest, with another gap and another ranking of the magnetic orders.", "The moments on neptunium are the spins alone, without the orbital moment, which opposes the spin and is usually as large or larger. The real moments on neptunium, and their order, may be quite different, or they may vanish.", "r²SCAN puts the filled 5f levels of neptunium too high and the empty ones too low, so the real gap may be much wider than r²SCAN's, as it was by 1.5 to 2 eV in our tests of three dioxides.", "With spin–orbit coupling a gap in r²SCAN+rVV10 is usually too narrow, so it needn't be nearer the real one than the gap without."], "caution": "Some of these results are doubtful; see the notes after them.", "structure": {"cell": {"a": 14.793, "b": 4.006, "c": 5.718, "beta": 112.56}, "sites": [["Np", "2a", 0, 0, 0], ["Sn", "4i", 0.3216, 0, 0.3484], ["F", "4i", 0.0992, 0, 0.4193], ["F", "4i", 0.1405, 0, 0.9688], ["F", "4i", 0.2863, 0, 0.676], ["F", "4i", 0.5048, 0, 0.7909]], "relaxed_in": "r²SCAN+rVV10", "starting_structure": "a calculated one from the Alexandria database"}, "values": {"magnetic_order": "ferromagnetic", "kind_of_order_is_decided_in_this_method": false, "net_moment_μB_per_formula_unit": 3.0, "magnetisation_T": 0.22, "site_moments_μB": {"Np": 2.57}, "with_spin_orbit": {"sizes_of_spin_moments_μB": {"Np": 2.45}, "net_spin_moment_μB_per_formula_unit": 2.88}, "without_it_on_the_same_k_points": {"sizes_of_spin_moments_μB": {"Np": 2.57}, "net_spin_moment_μB_per_formula_unit": 3.0}, "list_of_orders": [{"order": "parallel spins", "energy_meV_per_magnetic_atom": 0}, {"order": "spins opposed in none of the Np–Np pairs at 4.01 Å, all at 5.72 Å and all at 7.66 Å", "energy_meV_per_magnetic_atom": 0.1}, {"order": "spins opposed in none of the Np–Np pairs at 4.01 Å, none at 5.72 Å and all at 7.66 Å", "energy_meV_per_magnetic_atom": 0.2}, {"order": "spins opposed in none of the Np–Np pairs at 4.01 Å, all at 5.72 Å and none at 7.66 Å", "energy_meV_per_magnetic_atom": 0.2}, {"order": "spins opposed in all of the Np–Np pairs at 4.01 Å, half at 5.72 Å and half at 7.66 Å", "energy_meV_per_magnetic_atom": 1.3}]}, "ground_state": {"method": "r²SCAN+rVV10", "program": "dft", "energy_above_hull_meV_per_atom": 51}, "notes_on_the_results": {"notes": ["By their coarse meshes of k-points, the list's energies can be several meV off.", "The magnetic order is undecided, since the lowest states are too close to rank with confidence. One of them has opposed spins and no net moment, and the values are for another.", "This is the lowest state found from eight collinear starts. The list's distances and energies, per Np, are from rougher runs with fewer k-points, on the structure relaxed from parallel spins. With the full k-points, and relaxed only where that promised a gain, the best other state lies 0.1 meV per Np higher. The gap depends on the order: in r²SCAN+rVV10 and on the same k-points, another state, with opposed spins and no net moment, has a gap that is 0.08 eV wider. In the rougher runs, an opposed order at +1.3 meV per Np has a gap in r²SCAN+rVV10 that is 0.21 eV wider than parallel spins'. The list leaves out further states, from +1.3 up."]}}